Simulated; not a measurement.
{"formula": "RaMnP2O7", "space_group": "P-1", "property": "magnetic ordering temperature, exchange couplings and magnons", "method": {"name": "r²SCAN+U (U = 1.7 eV on Mn) fit to collinear orders' energies, with a classical Monte Carlo", "program": "The DFT code and UppASD 6.0.2", "known_error": "On oxides and fluorides with a U it was mostly too low, and came within a quarter of the measured ordering temperature for 7 of 9 in our first test but only 1 of 11 in a second, where it gave 0.1 to 2 times the measured one, and it was far too high for a ferromagnetic iodide."}, "notes": ["The couplings are from the energies of collinear orders, with the relaxed crystal held. 18 runs were made, in cells of up to 44 atoms. The k-meshes have 16 to 36 points.", "The magnons are from linear spin-wave theory without anisotropy.", "The Curie–Weiss temperature is much rougher than an ordering temperature, and can have the wrong sign where couplings compete.", "A coupling's neighbours are the number of such pairs that an atom of its first site has, on average.", "With the same couplings, quantum spins S would have mean-field and Curie–Weiss temperatures (S + 1)/S times as large as these classical ones.", "With a U the couplings and magnons may still be too strong. Classical spins order too low, which can hide that in the temperature.", "The values leave out spin–orbit coupling.", "The remaining notes are on the crystal's structure and ground state.", "Nearly all the compounds of Ra from which the hull is built are copies of like elements' compounds, so a missing competing phase is likelier than usual.", "In our tests on oxides of divalent Mn or Ni, the gap in r²SCAN with a U was mostly too narrow, by up to 1.8 eV.", "r²SCAN+U can choose the wrong magnetic order, or give one to a crystal that really has none."], "caution": "Some of these results are doubtful; see the notes after them.", "values": {"neel_temperature_K": null, "mean_field_temperature_K": 11, "curie_weiss_temperature_K": -9.9, "model_keeps_the_order": true, "magnon_bandwidth_meV": 1.2, "fastest_magnon_speed_km_per_s": 0.85, "slowest_magnon_speed_km_per_s": 0.06, "mean_spins_with_what_they_induce_μB": {"Mn": 5.0}, "chief_couplings": [{"pair": "Mn–Mn", "distance_Å": 3.39, "neighbours": 1, "spins": "opposed", "J_meV": -0.09}, {"pair": "Mn–Mn", "distance_Å": 4.16, "neighbours": 1, "spins": "parallel", "J_meV": 0.13}, {"pair": "Mn–Mn", "distance_Å": 5.48, "neighbours": 2, "spins": "opposed", "J_meV": -1.24}, {"pair": "Mn–Mn", "distance_Å": 6.14, "neighbours": 1, "spins": "parallel", "J_meV": -0.06}, {"pair": "Mn–Mn", "distance_Å": 6.26, "neighbours": 1, "spins": "opposed", "J_meV": -0.07}, {"pair": "Mn–Mn", "distance_Å": 6.38, "neighbours": 1, "spins": "parallel", "J_meV": 0.01}, {"pair": "Mn–Mn", "distance_Å": 6.93, "neighbours": 1, "spins": "opposed", "J_meV": 0.0}]}, "structure": {"cell": {"a": 5.48, "b": 7.416, "c": 7.749, "alpha": 102.53, "beta": 91.03, "gamma": 93.05}, "sites": [["Ra", "2i", 0.2183, 0.2728, 0.4326], ["Mn", "2i", 0.2074, 0.116, 0.8983], ["P", "2i", 0.2853, 0.6843, 0.9033], ["P", "2i", 0.2861, 0.767, 0.2853], ["O", "2i", 0.0622, 0.8844, 0.2995], ["O", "2i", 0.0971, 0.8348, 0.9072], ["O", "2i", 0.2231, 0.514, 0.7646], ["O", "2i", 0.2656, 0.6277, 0.0932], ["O", "2i", 0.2835, 0.6499, 0.4222], ["O", "2i", 0.4572, 0.2281, 0.1033], ["O", "2i", 0.4774, 0.1125, 0.7056]], "relaxed_in": "r²SCAN+U (U = 1.7 eV on Mn)", "starting_structure": "a guess, made by putting other elements into another crystal's structure, with its cell estimated from like compounds, by learned potentials and a fit to DFT's volumes"}, "ground_state": {"method": "r²SCAN+U", "program": "dft", "energy_above_hull_meV_per_atom": 0, "magnetic_order": "antiferromagnetic"}, "notes_on_the_results": {"notes": ["They are fitted to E = −Σ J e·e over pairs of unit vectors, so a positive J favours parallel spins. There are 7 couplings, out to 6.9 Å, which take in those of longer bonds. The fit misses the energies by 0.00 meV per spin, where those energies span 2.7 meV per spin.", "All of one atom's couplings add up to: Mn +2.72 meV. In such a sum each counts as positive where it favours this order. In the model, parallel spins lie 2.6 meV per spin above this order, with the structure held.", "In the model this order is stable against every small turn, so no spiral, canting or other order lies lower.", "In a classical Monte Carlo (UppASD) it orders at 2.1 K, against 11 K in mean field. In two directions or three the order has next to no stiffness against a slow twist, since its couplings are weak there, or cancel. The Monte Carlo's figure then rests on what little holds the order together, and on the shape of the sample that was simulated, so it isn't given as a value. Whether and where the real crystal orders would also depend on quantum fluctuations and on the anisotropy, which is left out."]}, "run_times": {"this_property": ["r²SCAN+U single point, 18 runs (spin-polarised): from 19 s (22 atoms, 36 k-points) to 2.5 min (44 atoms, 3×3×3 k-mesh) on 16 vCPUs, summing to 20 min.", "UppASD, classical Heisenberg Monte Carlo temperature scan with the model's ground state and spin waves (4 spins and 16 couplings per cell, supercells of some thousands of spins): 23 s on 16 vCPUs (AMD EPYC).", "Together these used 5.4 vCPU-hours."]}}